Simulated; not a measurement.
{"formula": "NaCdZn2F7", "space_group": "Imma", "property": "effective masses", "method": {"name": "r²SCAN without spin–orbit coupling or phonons, as the bare bands' conductivity masses, averaged over each edge's carriers at 300 K", "program": "The DFT code and BoltzTraP2 26.3.1", "known_error": "In our tests against HSE06 with spin–orbit coupling, r²SCAN's mean masses were 8% off for the electrons of 12 semiconductors and 13% off for the holes of nine, which were mostly too light."}, "notes": ["A carrier's mass is the harmonic mean over directions.", "The distance to the next band is the least at one k-point, among the states within 0.1 eV of the edge.", "The remaining notes are on the crystal's structure and ground state.", "The gap of a halide in r²SCAN is typically 25 to 35% too narrow, by our tests."], "structure": {"cell": {"a": 7.209, "b": 7.341, "c": 10.315}, "sites": [["Na", "4c", 0.25, 0.25, 0.25], ["Cd", "4a", 0, 0, 0], ["Zn", "4b", 0, 0, 0.5], ["Zn", "4d", 0.25, 0.25, 0.75], ["F", "4e", 0, 0.25, 0.1158], ["F", "4e", 0, 0.25, 0.4234], ["F", "4e", 0, 0.25, 0.8361], ["F", "16j", 0.2159, 0.0442, 0.6227]], "relaxed_in": "r²SCAN", "starting_structure": "a calculated one from the Materials Project"}, "values": {"electron_mass_mₑ": 0.51, "electron_masses_by_direction_mₑ": {"along b": 0.49, "along a": 0.51, "along c": 0.53}, "electron_density_of_states_mass_mₑ": 0.51, "effective_density_of_conduction_states_at_300_K_per_cm3": 9e+18, "conduction_bottom_at": "Γ", "distance_to_the_next_conduction_band_eV": 3.03, "hole_mass_mₑ": 2.3, "hole_masses_by_direction_mₑ": {"along b": 1.1, "along c": 4.8, "along a": 7.3}, "hole_density_of_states_mass_mₑ": 3.1, "effective_density_of_valence_states_at_300_K_per_cm3": 1.4e+20, "valence_top_at": "Γ", "distance_to_the_next_valence_band_eV": 0.17}, "ground_state": {"method": "r²SCAN", "program": "dft", "energy_above_hull_meV_per_atom": 13, "magnetic_order": "none"}, "run_times": {"this_property": ["r²SCAN single point with band energies, 5 runs (22 atoms, 45 k-points): from 11 s (bands at 38 k-points) to 39 s (bands at 320 k-points) on 16 vCPUs (Intel Xeon), summing to 2.2 min.", "BoltzTraP2, band interpolation and Boltzmann transport (22 atoms, 4 bands, 497 irreducible k-points): 4 s on 4 vCPUs (AMD EPYC).", "Together these used 35 vCPU-minutes."]}}